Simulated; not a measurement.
{"formula": "Pa5PuN6", "space_group": "C2/m", "property": "relaxed structure and formation energy", "method": {"name": "r²SCAN", "program": "dft", "known_error": "On compounds of Pa to Cm in our tests, with or without rVV10, it missed over 50 measured formation enthalpies by 0.07 to 0.08 eV per atom and 147 volumes by 2.2% on average."}, "notes": ["A learned potential took the relaxation's first steps, and DFT finished it. No distortion of lower symmetry was looked for, except any that an order of spins or orbitals brings, so the crystal may be unstable against one.", "The values with spin–orbit coupling rest on a further run, with no atom moved and the spins started along c. All the others leave it out. With Pa to Cm we haven't tested the coupling's effect on the formation energy against measurement, and it can differ much between functionals and between programs.", "The hull is built from a list of measured and predicted phases of these elements, in the same method. Most of those were relaxed by a learned potential and then loosely by DFT, which in a few left the potential's cell as it was.", "In our tests the cohesive energies of Th to Cm missed by up to 1 eV per atom.", "The density takes Pu's mass number as 244.", "The states at the Fermi level are averaged over about 0.1 eV.", "A label such as Pa1 counts that element's sites, in the structure's order.", "Our list of phases has no other structure of this formula, so none was compared.", "Few compounds of Pa have been made, so a missing competing phase is likelier than usual.", "A partly filled 5f shell has several states in r²SCAN, and a calculation can end in one that is up to 0.1 eV per atom above the lowest, with another gap and another ranking of the magnetic orders. In our tests, r²SCAN's volumes for metals with moments on plutonium ran from 6% too small to 10% too large.", "The moments on plutonium are the spins alone, without the orbital moment, which opposes the spin and is usually as large or larger. The real moments on plutonium, and their order, may be quite different, and in many such metals they vanish. With five 5f electrons plutonium's real moment is about 1 μB at most, and with six it is zero, so a larger spin here doesn't mean a larger real moment.", "Protactinium and plutonium have no stable isotopes, so this crystal is radioactive.", "DFT can miss strong correlation in the 5f bands of protactinium and plutonium, so the real states at the Fermi level may be quite different.", "r²SCAN can give a metal moments that are too large, or that the real one lacks, and can choose the wrong order."], "values": {"formation_energy_eV_per_atom": -1.76, "energy_above_hull_meV_per_atom": 7, "cohesive_energy_eV_per_atom": 7.08, "band_gap_eV": 0.0, "states_at_fermi_level_per_eV_per_atom": 0.58, "unenhanced_sommerfeld_coefficient_mJ_per_K2_per_mol_of_atoms": 1.38, "density_g_per_cm3": 13.58, "volume_Å3_per_atom": 15.11, "magnetic_order": "ferromagnetic", "kind_of_order_is_decided_in_this_method": true, "net_moment_μB_per_formula_unit": 4.64, "formation_energy_with_spin_orbit_eV_per_atom": -1.784, "band_gap_with_spin_orbit_eV": 0.0, "states_at_fermi_level_with_spin_orbit_per_eV_per_atom": 0.6, "dimensions_of_bonding": 3, "is_polar": false, "nearest_neighbours_Å": {"Pa–N": 2.43, "Pu–N": 2.52}, "neighbours": {"Pa1": "6 N (2 at 2.43 and 4 at 2.46 Å), 10 Pa (4 at 3.49, 4 at 3.50 and 2 at 3.52 Å) and 2 Pu at 3.49 Å [PaN₆ octahedron]", "Pa2": "6 N (2 at 2.44 and 4 at 2.48 Å), 10 Pa at 3.45 to 3.52 Å and 2 Pu at 3.48 Å [PaN₆ octahedron]", "Pa3": "6 N (2 at 2.46, 2 at 2.47 and 2 at 2.48 Å), 3 Pu (1 at 3.49 and 2 at 3.50 Å) and 9 Pa (4 at 3.49, 4 at 3.50 and 1 at 3.51 Å) [PaN₆ octahedron]", "Pu": "6 N at 2.52 Å and 12 Pa (4 at 3.48, 4 at 3.49 and 4 at 3.50 Å) [PuN₆ octahedron]", "N1": "5 Pa (1 at 2.43, 2 at 2.46 and 2 at 2.48 Å) and 1 Pu at 2.52 Å", "N2": "5 Pa at 2.44 to 2.48 Å and 1 Pu at 2.52 Å"}, "lowest_mixture_of_other_formulas": [{"formula": "PaN", "space_group": "Fm-3m", "share_of_atoms": 0.667, "formation_energy_eV_per_atom": -1.785, "structure_is_from": "the Materials Project"}, {"formula": "PaPuN2", "space_group": "R-3m", "share_of_atoms": 0.333, "formation_energy_eV_per_atom": -1.732, "structure_is_by_analogy": true}], "energy_above_that_mixture_meV_per_atom": 7}, "structure": {"cell": {"a": 6.063, "b": 10.495, "c": 6.048, "beta": 109.51}, "sites": [["Pa", "2a", 0, 0, 0], ["Pa", "4g", 0, 0.3356, 0], ["Pa", "4h", 0, 0.1674, 0.5], ["Pu", "2d", 0, 0.5, 0.5], ["N", "4i", 0.2409, 0, 0.75], ["N", "8j", 0.2432, 0.1694, 0.2443]], "relaxed_in": "r²SCAN", "before_relaxation": {"source": "a calculated one from the Alexandria database", "space_group": "C2/m", "cell": {"a": 6.072, "b": 10.499, "c": 6.056, "beta": 109.42}, "sites": [["Pa", "2a", 0, 0, 0], ["Pa", "4g", 0, 0.3352, 0], ["Pa", "4h", 0, 0.167, 0.5], ["Pu", "2d", 0, 0.5, 0.5], ["N", "4i", 0.2444, 0, 0.7517], ["N", "8j", 0.2452, 0.1694, 0.2455]]}}, "notes_on_the_results": {"notes": ["Through their 6 N, Pa1 and Pa2 each share edges with 10 Pa and 2 Pu, and corners with 4 Pa (Pa–N–Pa 177 to 178°) and 2 Pu. Through its 6 N, Pa3 shares edges with 9 Pa and 3 Pu, and corners with 6 Pa (Pa–N–Pa 177 to 178°). Through its 6 N, Pu shares edges with 12 Pa, and corners with 6 Pa.", "The formation energy is relative to tetragonal Pa, distorted δ-Pu (not its usual form, antiferromagnetic in r²SCAN, unlike the real metal) and N₂ molecules."]}, "run_times": {"relaxation_and_ground_state": ["The learned potential PET-OMat, first guess at the structure, which DFT may not use (12 atoms): 6 s on 4 vCPUs (Intel Xeon).", "r²SCAN single point (12 atoms, 60 k-points, spin-polarised): 1.7 min on 4 vCPUs (Intel Xeon).", "r²SCAN single point, 12 runs (spin-polarised): from 27 s (12 atoms, 288 k-points, light settings) to 7.8 min (48 atoms, 72 k-points, light settings) on 16 vCPUs, summing to 44 min.", "r²SCAN relaxation, 3 runs (spin-polarised): from 4.6 min (24 atoms, 108 k-points, 5 steps) to 51 min (48 atoms, 56 k-points, 9 steps) on 16 vCPUs, summing to 60 min.", "r²SCAN single point with band energies (12 atoms, 8×8×8 k-mesh, bands at 402 k-points, spin-polarised): 3.5 min on 16 vCPUs (Intel Xeon).", "r²SCAN single point with density of states (12 atoms, 5×5×5 k-mesh, 10×10×10 k-mesh for the density of states, spin-polarised): 78 s on 16 vCPUs (Intel Xeon).", "r²SCAN+SOC single point with density of states (12 atoms, 5×5×5 k-mesh, 10×10×10 k-mesh for the density of states): 14 min on 16 vCPUs (Intel Xeon).", "Together these used 33 vCPU-hours."]}}